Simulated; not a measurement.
{"formula": "CaTiTaIr2", "space_group": "I-4m2", "property": "orbital make-up of the electronic states", "method": {"name": "r²SCAN, with Löwdin's projections of the states", "program": "our DFT code", "known_error": "In our tests on 61 crystals, our DFT code and VASP agreed within 0.05 eV on a centre and 1 point on a share nine times in ten, but another choice of orbitals often changes a share by 10 to 60% of itself, and typically moves a centre by 0.1 eV, or by 0.3 for an early metal's d and 0.7 for a metal's p."}, "notes": ["Our DFT code projects the states on free atoms' orbitals, made orthogonal by Löwdin's method, and our own script averages over energy, so counts and shares are approximate.", "A shell's centre is the mean energy of the middle 80% of its filled states, over all its element's atoms, and its marks are the means around their 10% and 90% points. Its count includes its share of the bonds, so a formally empty shell has one too.", "Energies are from the Fermi level, and states are counted down to −12 eV, or −17 for Ti 3d and Ta 5d. A shell may have gaps between its marks, so its centre is a mean and needn't be a level. Weight in a distant band can pull a mark far out, and the centre too.", "Densities of states are of both spins, and are converged to about 5%, except beside narrow peaks and in dips. Those at the Fermi level are averaged over about 0.1 eV, so beside a steep edge they take in its tail.", "The rest of the states lies in shells that aren't named, such as most elements' outer s, or in no orbital, as between the atoms. Most metals' empty p shells aren't projected on, so their neighbours' counts and shares take in part of that weight.", "The empty d shell of Ca is projected on for the shares, and not for the counts.", "The d shell of Ca is wide enough to take in part of the neighbours' states, so its weight at the Fermi level can be too high.", "These states are calculated without spin–orbit coupling, which would split Ir 5d and Ta 5d."], "structure": {"cell": {"a": 4.343, "c": 10.599}, "sites": [["Ca", "2a", 0, 0, 0], ["Ti", "2c", 0, 0.5, 0.25], ["Ta", "2d", 0, 0.5, 0.75], ["Ir", "4e", 0, 0, 0.3782]], "relaxed_in": "r²SCAN", "starting_structure": "a calculated one from the Open Quantum Materials Database"}, "values": {"filled_shells": {"Ti 3d": {"electrons_per_atom": 2.9, "centre_eV": -2.27, "lower_mark_eV": -4.3, "upper_mark_eV": -0.3}, "Ta 5d": {"electrons_per_atom": 4.1, "centre_eV": -2.74, "lower_mark_eV": -4.5, "upper_mark_eV": -0.4}, "Ir 5d": {"electrons_per_atom": 8.0, "centre_eV": -3.42, "lower_mark_eV": -4.5, "upper_mark_eV": -2.0}}, "states_at_the_fermi_level_per_eV_per_atom": 0.61, "mean_states_per_eV_per_atom_in_ranges_from_the_fermi_level": {"−1.5 to 0 eV": 0.59, "−0.3 to 0 eV": 0.7, "0 to 0.3 eV": 0.46, "0 to 1.5 eV": 0.68}, "shares_at_the_fermi_level_percent": {"Ti 3d": 30, "Ta 5d": 27, "Ir 5d": 13, "Ca 3d": 11, "the rest": 19}, "states_at_the_fermi_level_per_eV_per_atom_of_its_element": {"Ca 3d": 0.33, "Ti 3d": 0.91, "Ta 5d": 0.83, "Ir 5d": 0.21}}, "ground_state": {"method": "r²SCAN", "program": "our DFT code", "energy_above_hull_meV_per_atom": 0, "magnetic_order": "none"}, "notes_on_the_results": {"notes": ["Within 1.5 eV of the Fermi level the density of states, per eV and atom and averaged over about 0.1 eV, is highest (1.53) at the upper end of that range. Within 1.5 eV of the Fermi level it is lowest (0.37) at −0.90 eV."]}, "run_times": {"this_property": ["Our DFT code, r²SCAN single point with density of states, 2 runs (5 atoms, 9×9×9 k-mesh, 16×16×16 k-mesh for the density of states): 56 to 57 s each on 4 vCPUs (AMD EPYC).", "Of these, the runs added for the analysis of the shells (methods run: r²SCAN) used 3.8 vCPU-minutes.", "Of these, the runs added for the analysis of the Fermi level (methods run: r²SCAN) used 3.7 vCPU-minutes.", "A calculation may also rest on runs that weren't added for it."]}}